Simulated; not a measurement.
{"series": "interstitial H in a stack of SiO₂ on the polar faces of Al₀.₂₅Ga₀.₇₅N, by its depth at interface 1, the metal face, (0001), of Al₀.₂₅Ga₀.₇₅N under SiO₂", "what_changes": "its depth, and with it the local bonds and strain, and the potential of any built-in field, which in a glass is an accident of this small cell", "about": "These values are gathered from the members' own records, and the series may have further members that aren't given here. A pair of members is compared in the methods that have both. The methods disagree on it if two put it in opposite orders, each by more than any stated margin, and it's otherwise too close to tell if one is within that margin. Signs are counted likewise. A percentage is null where the mean size is within the margin. Agreement between methods doesn't show that they're right.", "quantities": [{"quantity": "the formation energy of charge −1, in eV, with atoms exchanged with their elements and the Fermi level at the valence edge of Al₀.₂₅Ga₀.₇₅N"}, {"quantity": "the level 0/−1, in eV over the valence edge of Al₀.₂₅Ga₀.₇₅N", "methods_and_checks": ["Plane-wave PAW DFT, with waves that fade out about a cutoff of 510 eV and end at 561, the one k-point (¼, ¼, ¼) and 0.01 eV of Gaussian smearing. The meta-GGA r²SCAN and the screened hybrid HSE06 each relaxed all the atoms, at a fixed lattice. Each cell is a periodic stack of 200 to 350 atoms or so, and a charge's images are corrected for in a model of layered dielectrics. Each charge has the lowest form that a search found near that site with the charge kept at the defect. Where a level lies outside the stack's gap, one of its charges is only metastable, and may lie several eV over a form that gives its carrier to the bands. A layer's band edges are calculated apart, in the same functional on a k-mesh, and lined up by the potential at its inner atoms. They are the bulk material's, and lack a thin layer's confinement, though a monolayer's are those of the lone sheet. A crystal's have r²SCAN's shift from spin–orbit coupling, which nothing else has, and a glass's lie in the tails of its bands. Against 10 measured levels of dangling bonds at Si and SiC under SiO₂, HSE06 was 0.58 eV off on average (28% of the gap). That failed our check, as it did no better between like cases than predicting no change. On Si its +1/0 levels were on average 0.31 eV too low (28%), and its 0/−1 levels 0.13 eV too high (12%). On the hollow site, which was tried afterwards, its +1/0 level was 0.43 eV too low (13%), and its 0/−1 level 0.92 eV too high (28%). Against 46 measured levels of main-group defects in bulk crystals, placed in the middle of such stacks' channels, HSE06 gave a value for 43, and was 0.13 eV off on average (7% of the gap). That missed our marks, but beat predicting no change between like cases. Against 24 measured levels of transition metals placed likewise, HSE06 was 0.18 eV off on average (13% of the gap). That passed our check. Against 9 measured levels in insulators, which are less surely assigned, HSE06 gave a value for 7, and was 0.54 eV off on average (8% of the insulator's calculated gap), mostly too low. That missed our marks, but beat predicting no change between like cases. Against 36 measured valence offsets at insulators, HSE06 was 0.73 eV off on average (36% of their size), mostly too low. That missed our marks, but beat predicting no change between like cases. HSE06's isotropic hyperfine couplings were a median of 22% from 9 measured ones. That missed our marks, but beat predicting no change between like cases."], "members": [{"member": "in charge 0, 4.8 Å into the Al₀.₂₅Ga₀.₇₅N from interface 2, the N face, (000-1), of Al₀.₂₅Ga₀.₇₅N under SiO₂; in charge −1, 4.5 Å into the Al₀.₂₅Ga₀.₇₅N from interface 2, the N face, (000-1), of Al₀.₂₅Ga₀.₇₅N under SiO₂ (started beside N72)", "note": "In HSE06 these two charges are never the lowest together.", "HSE06": 1.9, "HISS": 2.27, "TASK": 1.3, "r²SCAN": 1.38}, {"member": "in charge 0, 1.0 Å into the amorphous SiO₂ from interface 1, the metal face, (0001), of Al₀.₂₅Ga₀.₇₅N under SiO₂; in charge −1, 0.9 Å into the amorphous SiO₂ from interface 1, the metal face, (0001), of Al₀.₂₅Ga₀.₇₅N under SiO₂ (started beside O238)", "note": "In HSE06 these two charges are never the lowest together. In HSE06's charge 0 the H is no atom or hydride, but still a proton on an anion, and each electron beyond charge +1 lies on the stack's own atoms beside it.", "HSE06": 2.1, "HISS": 2.49, "TASK": 1.19, "r²SCAN": 1.44}, {"member": "in charge 0, 1.5 Å into the amorphous SiO₂ from interface 1, the metal face, (0001), of Al₀.₂₅Ga₀.₇₅N under SiO₂; in charge −1, 0.8 Å into the amorphous SiO₂ from interface 1, the metal face, (0001), of Al₀.₂₅Ga₀.₇₅N under SiO₂ (started beside N132)", "note": "In HSE06 these two charges are never the lowest together. In HSE06's charge 0 the H is no atom or hydride, but still a proton on an anion, and each electron beyond charge +1 lies on the stack's own atoms beside it."}, {"member": "in charge 0, 2.4 Å into the amorphous SiO₂ from interface 1, the metal face, (0001), of Al₀.₂₅Ga₀.₇₅N under SiO₂; in charge −1, 0.8 Å into the amorphous SiO₂ from interface 1, the metal face, (0001), of Al₀.₂₅Ga₀.₇₅N under SiO₂ (started beside O263)", "note": "In HSE06 these two charges are never the lowest together. In HSE06's charge 0 the H is no atom or hydride, but still a proton on an anion, and each electron beyond charge +1 lies on the stack's own atoms beside it.", "HSE06": 1.79, "HISS": 2.21, "TASK": 0.7, "r²SCAN": 1.12}, {"member": "in charge 0, 3.6 Å into the amorphous SiO₂ from interface 1, the metal face, (0001), of Al₀.₂₅Ga₀.₇₅N under SiO₂; in charge −1, 3.6 Å into the amorphous SiO₂ from interface 1, the metal face, (0001), of Al₀.₂₅Ga₀.₇₅N under SiO₂ (started beside O218)", "note": "In HSE06 these two charges are never the lowest together. In HSE06's charge 0 and −1 one of the stack's own H atoms has left its bond (Ga149–H155), which makes another defect. Its energy and levels include that reaction. A cell of twice the area moves HSE06's energy of charge 0 by +0.25 eV and −1 by +0.20 eV, so the values aren't converged to better than that.", "HSE06": 1.42, "HISS": 1.98, "TASK": 1.0, "r²SCAN": 0.86}]}, {"quantity": "the formation energy of charge 0, in eV, with atoms exchanged with their elements"}, {"quantity": "the level +1/−1, in eV over the valence edge of Al₀.₂₅Ga₀.₇₅N", "methods_and_checks": ["Plane-wave PAW DFT, with waves that fade out about a cutoff of 510 eV and end at 561, the one k-point (¼, ¼, ¼) and 0.01 eV of Gaussian smearing. The meta-GGA r²SCAN and the screened hybrid HSE06 each relaxed all the atoms, at a fixed lattice. Each cell is a periodic stack of 200 to 350 atoms or so, and a charge's images are corrected for in a model of layered dielectrics. Each charge has the lowest form that a search found near that site with the charge kept at the defect. Where a level lies outside the stack's gap, one of its charges is only metastable, and may lie several eV over a form that gives its carrier to the bands. A layer's band edges are calculated apart, in the same functional on a k-mesh, and lined up by the potential at its inner atoms. They are the bulk material's, and lack a thin layer's confinement, though a monolayer's are those of the lone sheet. A crystal's have r²SCAN's shift from spin–orbit coupling, which nothing else has, and a glass's lie in the tails of its bands. Against 10 measured levels of dangling bonds at Si and SiC under SiO₂, HSE06 was 0.58 eV off on average (28% of the gap). That failed our check, as it did no better between like cases than predicting no change. On Si its +1/0 levels were on average 0.31 eV too low (28%), and its 0/−1 levels 0.13 eV too high (12%). On the hollow site, which was tried afterwards, its +1/0 level was 0.43 eV too low (13%), and its 0/−1 level 0.92 eV too high (28%). Against 46 measured levels of main-group defects in bulk crystals, placed in the middle of such stacks' channels, HSE06 gave a value for 43, and was 0.13 eV off on average (7% of the gap). That missed our marks, but beat predicting no change between like cases. Against 24 measured levels of transition metals placed likewise, HSE06 was 0.18 eV off on average (13% of the gap). That passed our check. Against 9 measured levels in insulators, which are less surely assigned, HSE06 gave a value for 7, and was 0.54 eV off on average (8% of the insulator's calculated gap), mostly too low. That missed our marks, but beat predicting no change between like cases. Against 36 measured valence offsets at insulators, HSE06 was 0.73 eV off on average (36% of their size), mostly too low. That missed our marks, but beat predicting no change between like cases. HSE06's isotropic hyperfine couplings were a median of 22% from 9 measured ones. That missed our marks, but beat predicting no change between like cases."], "members": [{"member": "in charge +1, 5.1 Å into the Al₀.₂₅Ga₀.₇₅N from interface 2, the N face, (000-1), of Al₀.₂₅Ga₀.₇₅N under SiO₂; in charge −1, 4.5 Å into the Al₀.₂₅Ga₀.₇₅N from interface 2, the N face, (000-1), of Al₀.₂₅Ga₀.₇₅N under SiO₂ (started beside N72)", "HSE06": 2.95, "HISS": 3.4, "TASK": 2.51, "r²SCAN": 2.35}, {"member": "in charge +1, 4.6 Å into the Al₀.₂₅Ga₀.₇₅N from interface 1, the metal face, (0001), of Al₀.₂₅Ga₀.₇₅N under SiO₂; in charge −1, 5.2 Å into the Al₀.₂₅Ga₀.₇₅N from interface 1, the metal face, (0001), of Al₀.₂₅Ga₀.₇₅N under SiO₂ (started beside N92)", "note": "In HSE06's charge 0 the H is no atom or hydride, but still a proton on an anion, and each electron beyond charge +1 lies on the stack's own atoms beside it.", "HISS": 3.24, "TASK": 2.35, "r²SCAN": 2.21}, {"member": "in charge +1, 1.0 Å into the Al₀.₂₅Ga₀.₇₅N from interface 1, the metal face, (0001), of Al₀.₂₅Ga₀.₇₅N under SiO₂; in charge −1, 0.8 Å into the amorphous SiO₂ from interface 1, the metal face, (0001), of Al₀.₂₅Ga₀.₇₅N under SiO₂ (started beside N132)", "note": "In HSE06's charge 0 the H is no atom or hydride, but still a proton on an anion, and each electron beyond charge +1 lies on the stack's own atoms beside it.", "HISS": 2.98, "TASK": 1.87, "r²SCAN": 1.88}, {"member": "in charge +1, 1.4 Å into the amorphous SiO₂ from interface 1, the metal face, (0001), of Al₀.₂₅Ga₀.₇₅N under SiO₂; in charge −1, 0.9 Å into the amorphous SiO₂ from interface 1, the metal face, (0001), of Al₀.₂₅Ga₀.₇₅N under SiO₂ (started beside O243)", "note": "In HSE06's charge 0 the H is no atom or hydride, but still a proton on an anion, and each electron beyond charge +1 lies on the stack's own atoms beside it.", "HSE06": 2.55, "TASK": 2.11, "r²SCAN": 1.9}, {"member": "in charge +1, 1.7 Å into the amorphous SiO₂ from interface 1, the metal face, (0001), of Al₀.₂₅Ga₀.₇₅N under SiO₂; in charge −1, 0.8 Å into the amorphous SiO₂ from interface 1, the metal face, (0001), of Al₀.₂₅Ga₀.₇₅N under SiO₂ (started beside O263)", "note": "In HSE06's charge 0 the H is no atom or hydride, but still a proton on an anion, and each electron beyond charge +1 lies on the stack's own atoms beside it.", "HSE06": 2.82, "HISS": 3.28, "TASK": 2.1, "r²SCAN": 2.19}, {"member": "in charge +1, 1.8 Å into the amorphous SiO₂ from interface 1, the metal face, (0001), of Al₀.₂₅Ga₀.₇₅N under SiO₂; in charge −1, 0.9 Å into the amorphous SiO₂ from interface 1, the metal face, (0001), of Al₀.₂₅Ga₀.₇₅N under SiO₂ (started beside O238)", "note": "In HSE06's charge 0 the H is no atom or hydride, but still a proton on an anion, and each electron beyond charge +1 lies on the stack's own atoms beside it.", "HSE06": 2.83, "HISS": 3.24, "TASK": 2.19, "r²SCAN": 2.17}, {"member": "in charge +1, 2.2 Å into the amorphous SiO₂ from interface 1, the metal face, (0001), of Al₀.₂₅Ga₀.₇₅N under SiO₂; in charge −1, 3.6 Å into the amorphous SiO₂ from interface 1, the metal face, (0001), of Al₀.₂₅Ga₀.₇₅N under SiO₂ (started beside O218)", "note": "In HSE06's charge 0 and −1 one of the stack's own H atoms has left its bond (Ga149–H155), which makes another defect. Its energy and levels include that reaction. A cell of twice the area moves HSE06's energy of charge 0 by +0.25 eV and −1 by +0.20 eV, so the values aren't converged to better than that.", "HSE06": 2.96, "HISS": 3.44, "TASK": 2.58, "r²SCAN": 2.3}]}, {"quantity": "the level +1/0, in eV over the valence edge of Al₀.₂₅Ga₀.₇₅N", "methods_and_checks": ["Plane-wave PAW DFT, with waves that fade out about a cutoff of 510 eV and end at 561, the one k-point (¼, ¼, ¼) and 0.01 eV of Gaussian smearing. The meta-GGA r²SCAN and the screened hybrid HSE06 each relaxed all the atoms, at a fixed lattice. Each cell is a periodic stack of 200 to 350 atoms or so, and a charge's images are corrected for in a model of layered dielectrics. Each charge has the lowest form that a search found near that site with the charge kept at the defect. Where a level lies outside the stack's gap, one of its charges is only metastable, and may lie several eV over a form that gives its carrier to the bands. A layer's band edges are calculated apart, in the same functional on a k-mesh, and lined up by the potential at its inner atoms. They are the bulk material's, and lack a thin layer's confinement, though a monolayer's are those of the lone sheet. A crystal's have r²SCAN's shift from spin–orbit coupling, which nothing else has, and a glass's lie in the tails of its bands. Against 10 measured levels of dangling bonds at Si and SiC under SiO₂, HSE06 was 0.58 eV off on average (28% of the gap). That failed our check, as it did no better between like cases than predicting no change. On Si its +1/0 levels were on average 0.31 eV too low (28%), and its 0/−1 levels 0.13 eV too high (12%). On the hollow site, which was tried afterwards, its +1/0 level was 0.43 eV too low (13%), and its 0/−1 level 0.92 eV too high (28%). Against 46 measured levels of main-group defects in bulk crystals, placed in the middle of such stacks' channels, HSE06 gave a value for 43, and was 0.13 eV off on average (7% of the gap). That missed our marks, but beat predicting no change between like cases. Against 24 measured levels of transition metals placed likewise, HSE06 was 0.18 eV off on average (13% of the gap). That passed our check. Against 9 measured levels in insulators, which are less surely assigned, HSE06 gave a value for 7, and was 0.54 eV off on average (8% of the insulator's calculated gap), mostly too low. That missed our marks, but beat predicting no change between like cases. Against 36 measured valence offsets at insulators, HSE06 was 0.73 eV off on average (36% of their size), mostly too low. That missed our marks, but beat predicting no change between like cases. HSE06's isotropic hyperfine couplings were a median of 22% from 9 measured ones. That missed our marks, but beat predicting no change between like cases."], "members": [{"member": "in charge +1, 5.1 Å into the Al₀.₂₅Ga₀.₇₅N from interface 2, the N face, (000-1), of Al₀.₂₅Ga₀.₇₅N under SiO₂; in charge 0, 4.8 Å into the Al₀.₂₅Ga₀.₇₅N from interface 2, the N face, (000-1), of Al₀.₂₅Ga₀.₇₅N under SiO₂ (started beside N72)", "note": "In HSE06 these two charges are never the lowest together.", "HSE06": 4.01, "HISS": 4.53, "TASK": 3.73, "r²SCAN": 3.31}, {"member": "in charge +1, 1.0 Å into the Al₀.₂₅Ga₀.₇₅N from interface 1, the metal face, (0001), of Al₀.₂₅Ga₀.₇₅N under SiO₂; in charge 0, 1.5 Å into the amorphous SiO₂ from interface 1, the metal face, (0001), of Al₀.₂₅Ga₀.₇₅N under SiO₂ (started beside N132)", "note": "In HSE06 these two charges are never the lowest together. In HSE06's charge 0 the H is no atom or hydride, but still a proton on an anion, and each electron beyond charge +1 lies on the stack's own atoms beside it."}, {"member": "in charge +1, 1.8 Å into the amorphous SiO₂ from interface 1, the metal face, (0001), of Al₀.₂₅Ga₀.₇₅N under SiO₂; in charge 0, 1.0 Å into the amorphous SiO₂ from interface 1, the metal face, (0001), of Al₀.₂₅Ga₀.₇₅N under SiO₂ (started beside O238)", "note": "In HSE06 these two charges are never the lowest together. In HSE06's charge 0 the H is no atom or hydride, but still a proton on an anion, and each electron beyond charge +1 lies on the stack's own atoms beside it.", "HSE06": 3.57, "HISS": 4.0, "TASK": 3.19, "r²SCAN": 2.9}, {"member": "in charge +1, 1.7 Å into the amorphous SiO₂ from interface 1, the metal face, (0001), of Al₀.₂₅Ga₀.₇₅N under SiO₂; in charge 0, 2.4 Å into the amorphous SiO₂ from interface 1, the metal face, (0001), of Al₀.₂₅Ga₀.₇₅N under SiO₂ (started beside O263)", "note": "In HSE06 these two charges are never the lowest together. In HSE06's charge 0 the H is no atom or hydride, but still a proton on an anion, and each electron beyond charge +1 lies on the stack's own atoms beside it.", "HSE06": 3.85, "HISS": 4.35, "TASK": 3.51, "r²SCAN": 3.25}, {"member": "in charge +1, 2.2 Å into the amorphous SiO₂ from interface 1, the metal face, (0001), of Al₀.₂₅Ga₀.₇₅N under SiO₂; in charge 0, 3.6 Å into the amorphous SiO₂ from interface 1, the metal face, (0001), of Al₀.₂₅Ga₀.₇₅N under SiO₂ (started beside O218)", "note": "In HSE06 these two charges are never the lowest together. In HSE06's charge 0 and −1 one of the stack's own H atoms has left its bond (Ga149–H155), which makes another defect. Its energy and levels include that reaction. A cell of twice the area moves HSE06's energy of charge 0 by +0.25 eV and −1 by +0.20 eV, so the values aren't converged to better than that.", "HSE06": 4.5, "HISS": 4.91, "TASK": 4.16, "r²SCAN": 3.74}]}, {"quantity": "the formation energy of charge +1, in eV, with atoms exchanged with their elements and the Fermi level at the valence edge of Al₀.₂₅Ga₀.₇₅N"}]}